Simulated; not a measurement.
{"series": "Knocking F, kicked with any ligands of its own, off Si₀.₅Ge₀.₅(100)-(2×1), with one H on each dimer atom, along the normal, after a modification (4 in the cell, or 3.3 per nm²)", "what_changes": "the modifier, and with it the site", "about": "These values are gathered from the members' own records, and the series may have further members that aren't given here. A pair of members is compared in the methods that have both. The methods disagree on it if two put it in opposite orders, each by more than any stated margin, and it's otherwise too close to tell if one is within that margin. Signs are counted likewise. A percentage is null where the mean size is within the margin. Agreement between methods doesn't show that they're right.", "quantities": [{"quantity": "the least kick that takes it off, in eV", "methods_and_checks": ["Molecular dynamics in r²SCAN in VASP, on few k-points, with each threshold found to within 3%. Where surfaces are compared, each has one site, chosen for its few bonds to the host, and beside a foreign atom if any is. It needn't be the easiest site. A group's atoms all get the same velocity, and the threshold for a recoil of just one of them could be quite different. A sample was searched again in other functionals. Three thresholds in r²SCAN were checked against electron-beam damage. A threshold's largest part is the energy to free an atom, which was checked by 24 elements' cohesive energies, without zero-point or spin–orbit terms. In r²SCAN those are a mean of 0.36 eV (6%) off, and the differences between elements 0.51 eV (25%), of which 94% have the right sign. The three thresholds meet the marks that were set beforehand, and those differences miss theirs, of 20%. Neither check has a surface of this sort, so it's unchecked."], "members": [{"member": "H replaced by F: F from atom 77, with 1 bond to Si", "r²SCAN": 6.68}, {"member": "added HF: F from atom 77, with 1 bond to Si", "note": "Its own record lists doubts.", "r²SCAN": 8.17}]}, {"quantity": "the frozen removal energy, in eV", "methods_and_checks": ["In VASP, on few k-points. The energy to take the kicked atoms far away with every atom frozen, theirs and the slab's, as single points on the r²SCAN structure. The slab and the free atoms are each neutral, and each the lowest that a few starting spins led to. The other methods start from r²SCAN's electronic states, and only rVV10 has long-range dispersion. Nothing relaxes, so it's more than a desorption energy. It can't be measured."], "members": [{"member": "H replaced by F: F from atom 77, with 1 bond to Si", "r²SCAN": 5.84, "r²SCAN+rVV10": 5.87, "PBEsol": 6.2, "RPBE": 5.6, "HSE06": 5.73}, {"member": "added HF: F from atom 77, with 1 bond to Si", "note": "Its own record lists doubts.", "r²SCAN": 6.7, "r²SCAN+rVV10": 6.73, "PBEsol": 7.0, "RPBE": 6.38, "HSE06": 6.57}], "agreement": {"margin": 0.1, "all methods": {"on_each_member's_sign": {"agree": 2, "disagree": 0}, "on_each_pair's_order": {"agree": 1, "disagree": 0}}, "r²SCAN+rVV10 against r²SCAN": {"on_each_member's_sign": {"agree": 2, "disagree": 0}, "on_each_pair's_order": {"agree": 1, "disagree": 0}, "mean_difference": 0.03, "mean_absolute_difference_as_percent_of_the_mean_size": 0.5, "mean_absolute_difference_in_changes_between_members_as_percent_of_their_mean_size": 0.0}, "PBEsol against r²SCAN": {"on_each_member's_sign": {"agree": 2, "disagree": 0}, "on_each_pair's_order": {"agree": 1, "disagree": 0}, "mean_difference": 0.33, "mean_absolute_difference_as_percent_of_the_mean_size": 5.3, "mean_absolute_difference_in_changes_between_members_as_percent_of_their_mean_size": 7.0}, "RPBE against r²SCAN": {"on_each_member's_sign": {"agree": 2, "disagree": 0}, "on_each_pair's_order": {"agree": 1, "disagree": 0}, "mean_difference": -0.28, "mean_absolute_difference_as_percent_of_the_mean_size": 4.5, "mean_absolute_difference_in_changes_between_members_as_percent_of_their_mean_size": 9.3}, "HSE06 against r²SCAN": {"on_each_member's_sign": {"agree": 2, "disagree": 0}, "on_each_pair's_order": {"agree": 1, "disagree": 0}, "mean_difference": -0.12, "mean_absolute_difference_as_percent_of_the_mean_size": 1.9, "mean_absolute_difference_in_changes_between_members_as_percent_of_their_mean_size": 2.3}}}]}